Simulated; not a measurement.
{"formula": "V3Cr2Ru", "space_group": "P4/mmm", "property": "Mössbauer parameters", "of": {"nucleus": "99Ru"}, "method": {"name": "r²SCAN", "program": "dft", "known_error": "In our tests its isomer shifts missed 11 measured ones by 0.06 mm/s on average, of a range of 1.9."}, "notes": ["The parameters are for atoms at rest. Velocities are for the γ ray of 89.4 keV. The coupling is eQVzz, for the excited level's tabulated quadrupole moment Q of +231 mb (Stone, IAEA, INDC(NDS)-0833, 2021).", "The hyperfine field rests on the calculated magnetic order, leaves out its orbital and dipolar parts, which can be as large, and isn't given as a value. In our tests on two oxides, with parallel spins, it was 0.9 and 2.9 times the measured one.", "The isomer shift is against Ru metal, from the density at the nucleus by a straight line that is fitted to the measured shifts of 11 sites. Four of those are complex ions, which we calculated in salts of our own choice. We haven't compared this nucleus's calculated couplings with measured ones.", "The gradients are those of the magnetic state, whose order, uneven filling of the orbitals or slight distortion can give a site a gradient or an asymmetry that the structure's symmetry forbids.", "The remaining notes are on the crystal's structure and ground state.", "r²SCAN puts the magnetic metals Cr, Fe and Co too low in energy beside many of their compounds, so one that has been made can seem unstable, most of all where that element is among its competing phases.", "r²SCAN can give a metal moments that are too large, or that the real one lacks, and can choose the wrong order."], "structure": {"cell": {"a": 2.947, "c": 8.87}, "sites": [["V", "1a", 0, 0, 0], ["V", "2g", 0, 0, 0.3269], ["Cr", "2h", 0.5, 0.5, 0.1657], ["Ru", "1d", 0.5, 0.5, 0.5]], "relaxed_in": "r²SCAN", "starting_structure": "a calculated one from the Open Quantum Materials Database"}, "values": {"sites": {"Ru": {"isomer_shift_mm_per_s": 0.14, "quadrupole_coupling_mm_per_s": -0.16, "Vzz_1e21_V_per_m2": -2.1, "asymmetry": 0, "Vzz_axis": "along c", "contact_hyperfine_field_T": null}}}, "ground_state": {"method": "r²SCAN", "program": "dft", "energy_above_hull_meV_per_atom": 41, "magnetic_order": "ferrimagnetic"}, "notes_on_the_results": {"notes": ["At Ru the calculation gives a contact hyperfine field of +3.7 T, counted as positive along the crystal's net spin moment.", "By Löwdin's projections, Ru's d orbitals hold 7.36 electrons, and dxy + dx²−y² − (dxz + dyz)/2 − dz² is +0.02, with z along the axis of Vzz. These counts move charge from anions to cations, so they compare only between sites with like neighbours, and to about 0.03 electron. A positive imbalance makes Vzz more positive, but uneven p orbitals, which aren't counted, often outweigh it."]}, "run_times": {"this_property": ["r²SCAN single point with electric field gradients, 2 runs (6 atoms, spin-polarised): 36 s (2,250 k-points) and 81 s (5,120 k-points) on 16 vCPUs (AMD EPYC).", "r²SCAN single point (6 atoms, 1,152 k-points, spin-polarised): 73 s on 4 vCPUs (AMD EPYC).", "Together these used 36 vCPU-minutes."]}}